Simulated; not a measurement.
{"formula": "Rb2CoCl5", "space_group": "P2/m", "property": "relaxed structure and formation energy", "method": {"name": "r²SCAN+U+rVV10 (U = 2.3 eV on Co)", "program": "dft", "known_error": "On oxides and halides with a U in our tests, it missed measured formation enthalpies by 0.03 eV per atom and volumes by 2% on average. Its competing phases and elements may have used any of our builds. Put on one zero, their energies agreed within 0.13 meV per atom in nine of ten, but about one magnetic run in fifty ended in another state."}, "notes": ["A learned potential took the relaxation's first steps, and DFT finished it. No distortion of lower symmetry was looked for, except any that an order of spins or orbitals brings, so the crystal may be unstable against one.", "The hull is built from a list of measured and predicted phases of these elements, in the same method. Most of those were relaxed by a learned potential and then loosely by DFT, which in a few left the potential's cell as it was.", "The energies of the metals with a U, and of O₂, F₂ and Cl₂, each have a shift that is fitted to measured formation enthalpies.", "A label such as Rb1 counts that element's sites, in the structure's order.", "The formation energy is relative to bcc Rb, Co's fitted energy and Cl₂'s fitted energy.", "Its gap is called direct or indirect in the zone of the magnetic cell, which is twice as large as the crystal's primitive cell and folds its bands.", "In our tests on five chlorides and bromides, the gap in r²SCAN with a U was up to 1.5 eV too narrow.", "r²SCAN+U+rVV10 can choose the wrong magnetic order, or give one to a crystal that really has none.", "With a U, an order of the d orbitals can distort a crystal far more than it really does."], "caution": "Some of these results are doubtful; see the notes after them.", "structure": {"cell": {"a": 4.943, "b": 6.808, "c": 6.783, "beta": 90.17}, "sites": [["Rb", "1a", 0, 0, 0], ["Rb", "1f", 0, 0.5, 0.5], ["Co", "1e", 0.5, 0.5, 0], ["Cl", "1b", 0, 0.5, 0], ["Cl", "4o", 0.498, 0.2622, 0.2371]], "relaxed_in": "r²SCAN+U+rVV10 (U = 2.3 eV on Co)", "before_relaxation": {"source": "a calculated one, made by putting other elements into a structure from the Materials Project or the Crystallography Open Database and relaxing it with the learned potential PET-OMat", "space_group": "P4/mmm", "cell": {"a": 7.054, "c": 4.782}, "sites": [["Rb", "2e", 0, 0.5, 0.5], ["Co", "1a", 0, 0, 0], ["Cl", "1b", 0, 0, 0.5], ["Cl", "4j", 0.227, 0.227, 0]]}}, "values": {"formation_energy_eV_per_atom": -1.516, "energy_above_hull_meV_per_atom": 52, "band_gap_eV": 0.66, "gap_is_direct": true, "least_direct_gap_eV": 0.66, "density_g_per_cm3": 2.96, "volume_Å3_per_atom": 28.53, "magnetic_order": "antiferromagnetic", "kind_of_order_is_decided_in_this_method": true, "net_moment_μB_per_formula_unit": 0.0, "dimensions_of_bonding": 3, "is_polar": false, "nearest_neighbours_Å": {"Co–Cl": 2.28, "Rb–Cl": 3.39}, "neighbours": {"Rb1": "10 Cl (2 at 3.40, 4 at 3.44 and 4 at 3.46 Å)", "Rb2": "10 Cl (2 at 3.39 and 8 at 3.45 Å)", "Co": "6 Cl (4 at 2.28 and 2 at 2.47 Å) [CoCl₆ octahedron]", "Cl1": "2 Co at 2.47 Å (180° apart) and 4 Rb (2 at 3.39 and 2 at 3.40 Å)", "Cl2": "1 Co at 2.28 Å and 4 Rb (1 at 3.44, 2 at 3.45 and 1 at 3.46 Å)"}, "lowest_mixture_of_other_formulas": [{"formula": "RbCoCl3", "space_group": "P6_3/mmc", "share_of_atoms": 0.469, "formation_energy_eV_per_atom": -1.568, "structure_is_from": "the Materials Project"}, {"formula": "Rb3CoCl5", "space_group": "I4/mcm", "share_of_atoms": 0.281, "formation_energy_eV_per_atom": -1.879, "structure_is_from": "the Materials Project"}, {"formula": "RbCl3", "space_group": "Pnma", "share_of_atoms": 0.25, "formation_energy_eV_per_atom": -1.216, "structure_is_by_analogy": true}], "energy_above_that_mixture_meV_per_atom": 52}, "notes_on_the_results": {"notes": ["The crystal's structure is within 0.1 Å of space group P4/mmm.", "The crystal's relaxation began in space group P4/mmm with 8 atoms in the primitive cell, and didn't keep that symmetry.", "Through its 6 Cl, Co shares corners with 2 Co (Co–Cl–Co 180°). That count leaves out Rb.", "Another structure of this formula, one from Alexandria in space group Cm, lies 21 meV per atom above the crystal.", "Occupations of the d shells' natural orbitals, out of 1 for each spin, with U = 2.3 eV on Co: Co, majority 1.00 × 3, 0.99, 0.73 and minority 1.00 × 2, 0.29, 0.20, 0.07.", "The electrons with a U may settle in several states, and this is the lowest that a search found in this cell. The orbitals with a U have less symmetry than the starting structure, and the atoms were free to follow."]}, "run_times": {"relaxation_and_ground_state": ["r²SCAN+U+rVV10 single point, 27 runs: from 6 s (8 atoms, 54 k-points, light settings) to 52 s (16 atoms, 36 k-points, spin-polarised, light settings) on 4 vCPUs (Intel Xeon), summing to 10 min.", "r²SCAN+U+rVV10 single point (16 atoms, 48 k-points, spin-polarised, light settings): 16 s on 16 vCPUs (Intel Xeon).", "r²SCAN+U+rVV10 search for the lowest filling of the orbitals, 3 runs (spin-polarised, light settings): from 66 s (16 atoms, 8 k-points) to 5.3 min (8 atoms, 12 k-points) on 4 vCPUs (Intel Xeon), summing to 11 min.", "r²SCAN+U+rVV10 relaxation, 2 runs (8 atoms): 20 s (48 k-points, 5 steps) and 20 s (90 k-points, 2 steps) on 4 vCPUs (Intel Xeon).", "r²SCAN+U+rVV10 relaxation, 9 runs (spin-polarised): from 20 s (16 atoms, 45 k-points, 2 steps) to 59 s (8 atoms, 350 k-points, 5 steps) on 16 vCPUs (Intel Xeon), summing to 5.5 min.", "r²SCAN+U+rVV10 single point with band energies, 2 runs (16 atoms, 90 k-points, spin-polarised): 25 s (bands at 5 k-points) and 49 s (bands at 84 k-points) on 16 vCPUs (Intel Xeon).", "Together these used 3.3 vCPU-hours."]}}